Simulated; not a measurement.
{"formula": "ZrSiTe", "space_group": "P4/nmm", "property": "Seebeck coefficient against doping and temperature", "of": {"carriers": "electrons"}, "method": {"name": "Boltzmann equation at a constant relaxation time, on HSE06's bands with spin–orbit coupling, as our own script fitted them to its levels and r²SCAN's", "program": "The DFT code and BoltzTraP2 26.3.1", "known_error": "In our tests on five undoped semimetals at 300 K, it had the wrong sign in two, and missed the measured coefficients by 8 to 79 μV/K, while it gave another, Fe₂VAl, a false gap of about 1 eV. In later tests with the DFT code on ScAs and WSi₂, whose bands overlap by over 1 eV, it had the right signs, and missed their small coefficients by up to 7 μV/K. Our only test on a doped crystal whose bands overlap by over 0.1 eV in r²SCAN was Cu₃SbSe₄, which is really a semiconductor, and there it missed measured coefficients by up to 370 μV/K. Our checks add no k-points between the lines that a note describes, so a value can occasionally be off by several times what they show, above all where many bands cross near an edge, as in a supercell."}, "notes": ["Each mass is that of one parabolic band with as many electrons and the same conductivity or Seebeck coefficient. Those are of the electrons alone, and count the undoped crystal's own among them.", "The values without an axis are for grains of all orientations side by side.", "While one sign of carrier conducts, the coefficient depends on how the relaxation time changes with energy, and not on its length. The second set of values has scattering in proportion to the density of states, which in doped crystals missed measurements by more, nearly always falling short, and sometimes had the wrong sign. Among undoped semimetals it had the measured sign in CoSi, NbP, NbAs, TaAs and ScAs, but on r²SCAN's bands not in Fe₂VAl.", "Doping only moves the Fermi level in the static crystal's bands, which is crude at 10²¹ per cm³. Phonon drag and polarons are left out, and whether the crystal can be so doped or so heated isn't calculated."], "caution": "Some of these results are doubtful; see the notes after them.", "values": {"net_doping_per_cm3": [1e+18, 1e+19, 1e+20, 1e+21], "seebeck_coefficient_microvolt_per_K": {"300 K": [-5, -5, -5, -2], "600 K": [-9, -9, -9, -4], "900 K": [-9, -9, -9, -6]}, "seebeck_coefficient_with_scattering_by_density_of_states_microvolt_per_K": {"300 K": [3, 3, 3, 3], "600 K": [8, 8, 8, 8], "900 K": [12, 12, 12, 11]}, "seebeck_coefficient_by_axis_microvolt_per_K": {"a": {"300 K": [-4, -4, -3, -1], "600 K": [-8, -7, -7, -2], "900 K": [-7, -7, -7, -4]}, "c": {"300 K": [-27, -26, -25, -15], "600 K": [-40, -40, -40, -29], "900 K": [-41, -41, -42, -39]}}, "conductivity_over_relaxation_time_1e18_per_ohm_m_s": {"300 K": [240, 240, 240, 250], "600 K": [240, 240, 240, 250], "900 K": [240, 240, 240, 250]}, "conductivity_over_relaxation_time_by_axis_1e18_per_ohm_m_s": {"a": {"300 K": [340, 340, 350, 360], "600 K": [340, 340, 340, 350], "900 K": [340, 340, 340, 350]}, "c": {"300 K": [37, 37, 39, 51], "600 K": [37, 37, 38, 50], "900 K": [38, 38, 39, 49]}}, "undoped_seebeck_coefficient_microvolt_per_K": {"300 K": -5, "600 K": -9, "900 K": -9}, "undoped_seebeck_coefficient_with_scattering_by_density_of_states_microvolt_per_K": {"300 K": 3, "600 K": 8, "900 K": 12}, "undoped_seebeck_coefficient_by_axis_microvolt_per_K": {"a": {"300 K": -4, "600 K": -8, "900 K": -7}, "c": {"300 K": -27, "600 K": -40, "900 K": -41}}, "undoped_conductivity_over_relaxation_time_1e18_per_ohm_m_s": {"300 K": 240, "600 K": 240, "900 K": 240}, "undoped_conductivity_over_relaxation_time_by_axis_1e18_per_ohm_m_s": {"a": {"300 K": 340, "600 K": 340, "900 K": 340}, "c": {"300 K": 37, "600 K": 37, "900 K": 38}}, "undoped_carriers_of_each_sign_per_cm3": {"300 K": 6.8e+20, "600 K": 7.1e+20, "900 K": 7.7e+20}, "fermi_level_above_the_conduction_band_bottom_eV": {"300 K": [0.25, 0.25, 0.26, 0.36], "600 K": [0.24, 0.24, 0.25, 0.36], "900 K": [0.24, 0.24, 0.25, 0.36]}, "conductivity_mass_in_electron_masses": {"300 K": [0.15, 0.15, 0.16, 0.22], "600 K": [0.17, 0.17, 0.17, 0.23], "900 K": [0.19, 0.19, 0.19, 0.25]}, "seebeck_mass_in_electron_masses": {"300 K": [0.71, 0.71, 0.69, 0.6], "600 K": [0.77, 0.77, 0.76, 0.66], "900 K": [0.79, 0.79, 0.78, 0.72]}, "highest_power_factor_over_relaxation_time_1e10_W_per_m_K2_s": {"300 K": null, "600 K": 2.0, "900 K": 1.8}, "doping_at_that_power_factor_per_cm3": {"300 K": null, "600 K": 1e+17, "900 K": 7e+19}, "seebeck_coefficient_at_that_power_factor_microvolt_per_K": {"300 K": null, "600 K": -9, "900 K": -9}, "overlap_of_these_bands_eV": 0.59}, "structure": {"origin_choice": 2, "cell": {"a": 3.683, "c": 9.877}, "sites": [["Zr", "2c", 0.25, 0.25, 0.2156], ["Si", "2a", 0.75, 0.25, 0], ["Te", "2c", 0.25, 0.25, 0.6485]], "relaxed_in": "r²SCAN+rVV10", "starting_structure": "a measured one from the Crystallography Open Database"}, "ground_state": {"method": "r²SCAN+rVV10", "program": "dft", "energy_above_hull_meV_per_atom": 0, "magnetic_order": "none"}, "notes_on_the_results": {"notes": ["The bands are r²SCAN's, corrected by a fit to HSE06's own levels at 71 k-points. Near the edges the fit misses a point that is left out of it by about 8 meV, on average.", "The bands have an overlap of 0.59 eV. A narrow gap or an overlap can change much with the method, and these results with it.", "Within 0.3 eV of their bottom, the conduction bands have minima at R (2 valleys, shared by 2 bands), at a point near k = (0.4, 0.07, 0) (8 valleys, 0.05 eV higher), at a point near k = (0.43, 0.05, 0.03) (8 valleys, 0.07 eV higher) and at a point near k = (0.35, 0, 0.5) (4 valleys, 0.12 eV higher). Here k is in the reciprocal axes of the conventional cell. Valleys with a barrier of under 15 meV between them count as one. Where two bands cross, the interpolation can make the crossing look like a valley.", "The sums count the calculated bands' states within 1.2 eV of the band edges, with BoltzTraP2's limit on the Fermi function's argument (fd._FD_XMAX) set to 60. For the second set, our script finds the mean squared velocity at each energy in bins of 0.005 meV, on up to eight randomly shifted k-meshes.", "BoltzTraP2 interpolated the bands from 1,427 k-points that symmetry leaves distinct, and misses further points near the edges by about 4 meV. The crystal's lattice planes lie up to 9.9 Å apart, so each k-point near a band edge was put on a line of 12 across the zone, at right angles to those planes. As a check, the sums were repeated with lines of half as many, and with a Fourier series that is smoother from one line to the next, and on a coarser mesh of the interpolated bands, each time with other random shifts. That changes the given tables of Seebeck coefficients and conductivities by 4% or less, with a coefficient's size taken as at least 86 μV/K and at most 500. Any that it changes by over 5%, or doesn't give, is null, as is an axis's coefficient wherever its conductivity is. So is any mass or power factor that rests on one, or itself changes by over 10%, or whose best doping isn't settled.", "If the real crystal has a gap, even HSE06 may leave it too narrow or closed, since the structure was relaxed without one, which can move the bonds that set it.", "The undoped crystal's own electrons and holes change the coefficient by 10 μV/K or more up to 10²¹ per cm³ at 300 K, up to 10²¹ at 600 K and up to 10²¹ at 900 K, and the second set's often at heavier doping and lower temperature too. Those values hang on the overlap, and on giving electrons and holes the same relaxation time.", "The undoped values hang on the overlap, and the coefficient above all on the assumption that electrons and holes have the same relaxation time. At 300, 600 and 900 K the two sets disagree even in its sign, so the bands alone don't settle it.", "The highest power factor is sought among the dopings of 10¹⁷ to 10²¹ per cm³ that give the coefficient the carriers' own sign, and leave the Fermi level within 0.5 eV of the overlap. At 600 K it is still rising at one of those limits. At 600 and 900 K its coefficient is under 100 μV/K in size, so the carriers' own conduction of heat would leave a poor thermoelectric."]}, "run_times": {"this_property": ["r²SCAN single point, 2 runs (6 atoms): 6 s (72 k-points) and 11 s (726 k-points) on 4 vCPUs (AMD EPYC).", "r²SCAN single point with band energies, 3 runs (6 atoms, 324 k-points): from 10 s (bands at 25 k-points) to 12 s (bands at 164 k-points) on 4 vCPUs (AMD EPYC), summing to 33 s.", "r²SCAN single point with band energies (6 atoms, 324 k-points, bands at 495 k-points): 7 s on 16 vCPUs (AMD EPYC).", "r²SCAN+SOC single point with band energies, 14 runs (6 atoms, 384 k-points): from 9 s (bands at 4 k-points) to 63 s (bands at 194 k-points) on 16 vCPUs, summing to 5.8 min.", "Gaussian-process model of a hybrid's correction to the bands, 4 runs: 2 to 3 s each on 4 vCPUs (Intel Xeon), summing to 10 s.", "HSE06+SOC single point with band energies, 3 runs (6 atoms, 50 k-points, light settings): from 50 s (bands at 18 k-points) to 62 s (bands at 23 k-points) on 16 vCPUs (AMD EPYC), summing to 2.8 min.", "BoltzTraP2, band interpolation and Boltzmann transport, 4 runs (6 atoms, 7 bands): from 23 s to 70 s (both of those: 1,427 irreducible k-points) on 4 vCPUs (AMD EPYC), summing to 3.0 min.", "BoltzTraP2, band interpolation and search for valleys (6 atoms, 7 bands, 659 irreducible k-points): 18 s on 4 vCPUs (AMD EPYC).", "Together these used 2.6 vCPU-hours."]}}